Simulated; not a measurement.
{"material": "Hf0.5Zr0.5O2 with Al on 3.12% of the cation sites and F on 1.56% of the anion sites, stress-free", "wanted": "its permittivity, stiffness and piezoelectric constants", "series": ["Fluorite oxides with 1 Al on cation sites and 1 F on anion sites, in a cell of 32 formula units, stress-free: the host changes", "Hf0.5Zr0.5O2 with 1 X on cation sites and 1 F on anion sites, in a cell of 32 formula units, stress-free: the element X changes", "Hf0.5Zr0.5O2 with 1 Al on cation sites and 1 X on anion sites, in a cell of 32 formula units, stress-free: the element X changes", "Hf0.5Zr0.5O2 with n Al on cation sites and n F on anion sites, in a cell of 32 formula units, stress-free: the number n changes"], "method": "Plane-wave PAW DFT in our DFT code, at 0 K, in a neutral periodic cell of 32 formula units, Zr16Hf15AlO63F, with a smooth cutoff centred at 570 eV (510 in HSE06). Structures were searched with the learned potential PET-MAD, and relaxed on the forces of r²SCAN+rVV10. The cations are in one fixed quasi-random arrangement. Vacancies and guest anions are on the lowest sites that a search of each stress-free phase found. The search for the tetragonal phase leans against forms in which Hf and Zr lose their eighth bond, so such a form can lie lower. The cell's edges are relaxed and its angles held, but for the monoclinic one. Values in r²SCAN, PBEsol, LDA and HSE06 are each relaxed again in that functional, on its own lattice. Gaps are between the last filled and the first empty level on four k-points that include Γ, after a search for lower electronic states. Optical permittivities and Born charges are by perturbation theory, on k-points that our DFT code refines. The ions' harmonic response, the stiffness and the Berry phases are by finite differences on the k-point (¼, ¼, ¼), and in HSE06 on those four points.", "definitions": "Permittivities are relative and at fixed strain, stiffnesses are at fixed field, and piezoelectric constants are the proper ones. All are those of one domain, with no part from moving walls, hopping defects or a change of phase. Axes 1, 2 and 3 are x, y and z, which lie along or near each cell's a, b and c. In the polar phase a is the long axis, and c points along the polarisation as counted from the fluorite structure. The tetragonal phase has a cell like the fluorite's, and its fourfold axis is that of its largest shift, which is usually a. d33f is along c, with the plane across it clamped. A mean is a third of the trace. The effective polar frequency is that at which one vibration with all the Born charges' strength would give the ions' part of the permittivity. The shifts are means along axis 3, for a field or a strain along it, and linearity is tested only there. Coordinations are Hoppe's effective ones.", "known_errors": ["Mean errors of r²SCAN+rVV10 against measurements at room temperature, with marks that were set beforehand: monoclinic and polar fluorites' static permittivity, 17% on 4 values (mark 25%); bulk yttria-stabilised zirconia's static permittivity, 21% on 4 values (mark 20%) and 44% on 1 change with doping, which misses; doped tetragonal and cubic films' static permittivity, 41% on 6 values (mark 25%), which misses; yttria-stabilised zirconia's optical permittivity, 9% on 1 value (mark 10%).", "For HfO2 and its alloys alone, the sizes were off by these amounts: static permittivity −31 to +145% (8 values).", "For ZrO2 and its alloys alone, the sizes were off by these amounts: static permittivity −11 to +27% (6 values); optical permittivity +9% (1 value).", "Laboratories differ by up to about half on these permittivities. Stiffnesses, piezoelectric constants, strained films and uncompensated vacancies weren't checked against measurements.", "Against denser k-meshes, in one or two doped cells, the semilocal permittivities, stiffnesses and e33 moved by 0.2% at most, and the shears' e by under 2%, but the one k-point splits tetragonal HfO2's two equal principal values by up to 6%.", "In 16 polar cells VASP, along our DFT code's patterns of shifts, differed on average by 2.9% in the ions' part of ε33, 3.7% in e33 and 0.6% in C33.", "In 3 doped hafnias, the standard deviation between two or three quasi-random arrangements was 0 to 2% in the monoclinic phase's mean static permittivity, 1 to 5% in the polar one's, 18 to 39% in the tetragonal one's and 7 to 43% in e33.", "In 5 doped zirconias, the standard deviation between two or three quasi-random arrangements was 0 to 1% in the monoclinic phase's mean static permittivity, 1 to 10% in the polar one's, 2 to 7% in the tetragonal one's and 3 to 32% in e33."], "doubts": ["Some of these results are doubtful; see the notes after them."], "phases": {"polar orthorhombic (Pca2₁)": {"mean_static_permittivity": {"r²SCAN+rVV10": 22.8, "r²SCAN": 23.5, "PBEsol": 24.1, "LDA": 22.6, "HSE06": 22.7}, "static_permittivity_11_22_33": {"r²SCAN+rVV10": [19.5, 24.5, 24.3], "r²SCAN": [20.0, 25.5, 25.1], "PBEsol": [20.7, 26.3, 25.1], "LDA": [19.6, 24.7, 23.5], "HSE06": [19.3, 24.5, 24.3]}, "mean_optical_permittivity": {"r²SCAN+rVV10": 4.82, "r²SCAN": 4.8, "PBEsol": 5.24, "LDA": 5.25, "HSE06": 4.49}, "e33_C_per_m2": {"r²SCAN+rVV10": -1.52, "r²SCAN": -1.39, "PBEsol": -1.45, "LDA": -1.62, "HSE06": -1.37}, "e31_C_per_m2": {"r²SCAN+rVV10": -1.83, "r²SCAN": -2.12, "PBEsol": -1.76, "LDA": -1.42, "HSE06": -2.18}, "e32_C_per_m2": {"r²SCAN+rVV10": -1.71, "r²SCAN": -1.7, "PBEsol": -1.64, "LDA": -1.59, "HSE06": -1.64}, "e15_C_per_m2": {"r²SCAN+rVV10": -0.32, "r²SCAN": -0.39, "PBEsol": -0.32, "LDA": -0.23, "HSE06": -0.41}, "e24_C_per_m2": {"r²SCAN+rVV10": 0.65, "r²SCAN": 0.64, "PBEsol": 0.7, "LDA": 0.71, "HSE06": 0.55}, "d33_pm_per_V": {"r²SCAN+rVV10": -2.2, "r²SCAN": -1.6, "PBEsol": -2.1, "LDA": -2.8, "HSE06": -1.6}, "d31_pm_per_V": {"r²SCAN+rVV10": -3.4, "r²SCAN": -4.9, "PBEsol": -3.4, "LDA": -1.8, "HSE06": -5.4}, "d32_pm_per_V": {"r²SCAN+rVV10": -2.4, "r²SCAN": -2.2, "PBEsol": -2.4, "LDA": -2.3, "HSE06": -1.9}, "d15_pm_per_V": {"r²SCAN+rVV10": -3.6, "r²SCAN": -4.8, "PBEsol": -3.8, "LDA": -2.5, "HSE06": -5.3}, "d24_pm_per_V": {"r²SCAN+rVV10": 7.3, "r²SCAN": 7.4, "PBEsol": 8.4, "LDA": 8.1, "HSE06": 6.1}, "d33f_pm_per_V": {"r²SCAN+rVV10": -3.91, "r²SCAN": -3.56, "PBEsol": -3.86, "LDA": -4.18, "HSE06": -3.42}, "C11_C22_C33_GPa": {"r²SCAN+rVV10": [368, 396, 389], "r²SCAN": [342, 394, 392], "PBEsol": [355, 380, 374], "LDA": [395, 398, 387], "HSE06": [336, 404, 401]}, "C23_C13_C12_GPa": {"r²SCAN+rVV10": [130, 107, 141], "r²SCAN": [130, 98, 130], "PBEsol": [128, 107, 138], "LDA": [136, 124, 158], "HSE06": [131, 94, 128]}, "C44_C55_C66_GPa": {"r²SCAN+rVV10": [90, 88, 125], "r²SCAN": [88, 81, 119], "PBEsol": [83, 82, 119], "LDA": [88, 91, 129], "HSE06": [90, 79, 119]}, "Hill_bulk_and_shear_moduli_GPa": {"r²SCAN+rVV10": [212, 110], "r²SCAN": [204, 107], "PBEsol": [206, 104], "LDA": [224, 111], "HSE06": [204, 108]}, "gap_eV": {"r²SCAN+rVV10": 4.6, "r²SCAN": 4.6, "PBEsol": 4.06, "LDA": 4.07, "HSE06": 5.77}, "lattice_constants_A": {"r²SCAN+rVV10": [5.255, 5.029, 5.061], "r²SCAN": [5.273, 5.04, 5.076], "PBEsol": [5.247, 5.024, 5.054], "LDA": [5.199, 4.987, 5.012], "HSE06": [5.264, 5.034, 5.07]}, "what_explains_them_in_r²SCAN+rVV10": {"volume_per_cation_site_A3": 33.44, "density_g_per_cm3": 8.056, "by_element": {"Al": {"coordination": 6.0, "bond_A": 1.946, "bader_charge_e": 2.61, "mean_born_charge_e": 3.41, "shift_against_O_pm_per_MV_per_cm": 0.47, "shift_against_O_pm_per_percent_of_strain": -1.04}, "Hf": {"coordination": 6.7, "bond_A": 2.128, "bader_charge_e": 2.73, "mean_born_charge_e": 5.23, "shift_against_O_pm_per_MV_per_cm": 0.77, "shift_against_O_pm_per_percent_of_strain": -1.06}, "Zr": {"coordination": 6.7, "bond_A": 2.142, "bader_charge_e": 2.69, "mean_born_charge_e": 5.3, "shift_against_O_pm_per_MV_per_cm": 0.83, "shift_against_O_pm_per_percent_of_strain": -1.17}, "O": {"coordination": 3.4, "bond_A": 2.127, "bader_charge_e": -1.36, "mean_born_charge_e": -2.62}, "F": {"coordination": 1.8, "bond_A": 2.069, "bader_charge_e": -0.87, "mean_born_charge_e": -1.48, "shift_against_O_pm_per_MV_per_cm": -0.56, "shift_against_O_pm_per_percent_of_strain": -0.69}}, "largest_shear_stress_that_the_held_shape_leaves_GPa": 0.5, "anions'_mean_polar_shift_A": 0.271, "vacancies'_and_guest_anions'_sites": [{"what": "F", "bonded_sites": ["Al", "Hf", "Zr"], "nearest_dopant_A": 2.0}], "effective_polar_frequency_per_cm": 308, "ions'_part_of_the_permittivity_33": {"linear": 19.5, "between fields of ±1 MV/cm": 19.5}, "with_the_ions_clamped": {"e33_C_per_m2": 0.61, "C33_GPa": 438}, "ions'_part_of_e33_C_per_m2": {"linear": -2.13, "between strains of ±0.5%": -2.13}}}, "tetragonal (P4₂/nmc)": {"mean_static_permittivity": {"r²SCAN+rVV10": 57.0, "r²SCAN": 34.3, "PBEsol": 59.1, "LDA": 41.8, "HSE06": 29.3}, "static_permittivity's_principal_values": {"r²SCAN+rVV10": [18.3, 71.2, 81.6], "r²SCAN": [18.4, 41.3, 43.2], "PBEsol": [19.6, 74.7, 83.1], "LDA": [20.3, 50.6, 54.4], "HSE06": [18.3, 34.4, 35.3]}, "mean_optical_permittivity": {"r²SCAN+rVV10": 4.86, "r²SCAN": 4.78, "PBEsol": 5.3, "LDA": 5.32, "HSE06": 4.48}, "Hill_bulk_and_shear_moduli_GPa": {"r²SCAN+rVV10": [189, 55]}, "gap_eV": {"r²SCAN+rVV10": 4.78, "r²SCAN": 4.71, "PBEsol": 4.21, "LDA": 4.16, "HSE06": 5.89}, "lattice_constants_A": {"r²SCAN+rVV10": [5.191, 5.061, 5.059], "r²SCAN": [5.231, 5.09, 5.078], "PBEsol": [5.175, 5.054, 5.053], "LDA": [5.103, 5.016, 5.014], "HSE06": [5.218, 5.088, 5.072]}, "share_of_Hf_and_Zr_with_eight_bonds_of_those_that_vacancies_allow": {"r²SCAN+rVV10": 1.0, "r²SCAN": 0.55, "PBEsol": 1.0, "LDA": 1.0, "HSE06": 0.45}, "what_explains_them_in_r²SCAN+rVV10": {"volume_per_cation_site_A3": 33.23, "density_g_per_cm3": 8.107, "by_element": {"Al": {"coordination": 4.6, "bond_A": 1.845, "bader_charge_e": 2.6, "mean_born_charge_e": 3.22, "shift_against_O_pm_per_MV_per_cm": 2.38}, "Hf": {"coordination": 6.5, "bond_A": 2.131, "bader_charge_e": 2.74, "mean_born_charge_e": 5.28, "shift_against_O_pm_per_MV_per_cm": 3.03}, "Zr": {"coordination": 6.6, "bond_A": 2.151, "bader_charge_e": 2.7, "mean_born_charge_e": 5.38, "shift_against_O_pm_per_MV_per_cm": 2.88}, "O": {"coordination": 3.2, "bond_A": 2.128, "bader_charge_e": -1.36, "mean_born_charge_e": -2.65}, "F": {"coordination": 1.2, "bond_A": 1.913, "bader_charge_e": -0.88, "mean_born_charge_e": -1.49, "shift_against_O_pm_per_MV_per_cm": 0.24}}, "largest_shear_stress_that_the_held_shape_leaves_GPa": 0.4, "anions'_mean_tetragonal_shift_along_a_b_c_A": [0.28, 0.04, 0.03], "vacancies'_and_guest_anions'_sites": [{"what": "F", "bonded_sites": ["Al", "Hf", "Hf", "Zr"], "nearest_dopant_A": 2.1}], "effective_polar_frequency_per_cm": 182, "ions'_part_of_the_permittivity_33": {"linear": 70.6, "between fields of ±1 MV/cm": 71.4}}}, "monoclinic (P2₁/c)": {"mean_static_permittivity": {"r²SCAN+rVV10": 18.2, "r²SCAN": 18.6, "PBEsol": 19.1, "LDA": 18.2, "HSE06": 17.8}, "static_permittivity's_principal_values": {"r²SCAN+rVV10": [15.0, 19.3, 20.4], "r²SCAN": [15.4, 19.5, 20.8], "PBEsol": [15.8, 20.0, 21.6], "LDA": [15.0, 19.2, 20.6], "HSE06": [15.1, 18.6, 19.9]}, "mean_optical_permittivity": {"r²SCAN+rVV10": 4.66, "r²SCAN": 4.63, "PBEsol": 5.05, "LDA": 5.06, "HSE06": 4.33}, "Hill_bulk_and_shear_moduli_GPa": {"r²SCAN+rVV10": [186, 92]}, "gap_eV": {"r²SCAN+rVV10": 4.28, "r²SCAN": 4.31, "PBEsol": 3.72, "LDA": 3.71, "HSE06": 5.46}, "lattice_constants_A": {"r²SCAN+rVV10": [5.293, 5.108, 5.185], "r²SCAN": [5.324, 5.129, 5.183], "PBEsol": [5.296, 5.109, 5.173], "LDA": [5.237, 5.062, 5.143], "HSE06": [5.321, 5.132, 5.168]}, "what_explains_them_in_r²SCAN+rVV10": {"angles_deg": [90.0, 90.0, 99.1], "volume_per_cation_site_A3": 34.6, "density_g_per_cm3": 7.786, "by_element": {"Al": {"coordination": 5.2, "bond_A": 1.925, "bader_charge_e": 2.6, "mean_born_charge_e": 3.41, "shift_against_O_pm_per_MV_per_cm": 0.84}, "Hf": {"coordination": 6.7, "bond_A": 2.126, "bader_charge_e": 2.72, "mean_born_charge_e": 5.15, "shift_against_O_pm_per_MV_per_cm": 0.51}, "Zr": {"coordination": 6.6, "bond_A": 2.136, "bader_charge_e": 2.68, "mean_born_charge_e": 5.23, "shift_against_O_pm_per_MV_per_cm": 0.54}, "O": {"coordination": 3.4, "bond_A": 2.124, "bader_charge_e": -1.36, "mean_born_charge_e": -2.59}, "F": {"coordination": 2.9, "bond_A": 2.247, "bader_charge_e": -0.83, "mean_born_charge_e": -1.49, "shift_against_O_pm_per_MV_per_cm": -0.51}}, "largest_shear_stress_that_the_held_shape_leaves_GPa": 0.5, "vacancies'_and_guest_anions'_sites": [{"what": "F", "bonded_sites": ["Al", "Hf", "Zr"], "nearest_dopant_A": 2.0}], "effective_polar_frequency_per_cm": 349, "ions'_part_of_the_permittivity_33": {"linear": 14.5, "between fields of ±1 MV/cm": 14.5}}}}, "changes": {"from": "Hf0.5Zr0.5O2, stress-free", "the polar phase's mean static permittivity": {"r²SCAN+rVV10": -0.1, "r²SCAN": -0.1, "PBEsol": -0.1, "LDA": -0.1, "HSE06": 0.0, "methods_agree_on_the_sign": "too close to tell"}, "the polar phase's e33, in C/m²": {"r²SCAN+rVV10": 0.0, "r²SCAN": -0.02, "PBEsol": -0.01, "LDA": -0.01, "HSE06": -0.02, "methods_agree_on_the_sign": "too close to tell"}, "the polar phase's d33 with its plane clamped, in pm/V": {"r²SCAN+rVV10": -0.03, "r²SCAN": -0.08, "PBEsol": -0.04, "LDA": -0.02, "HSE06": -0.1, "methods_agree_on_the_sign": "too close to tell"}, "the tetragonal phase's mean static permittivity": {"r²SCAN+rVV10": -3.2, "r²SCAN": -43.0, "PBEsol": -4.3, "LDA": -4.4, "HSE06": -33.6, "methods_agree_on_the_sign": "yes"}, "the monoclinic phase's mean static permittivity": {"r²SCAN+rVV10": -0.3, "r²SCAN": -0.2, "PBEsol": -0.3, "LDA": -0.3, "HSE06": -0.3, "methods_agree_on_the_sign": "too close to tell"}}, "r²SCAN+rVV10_structure_of_the_polar_phase": {"cell_A": [[10.51, 0.0, 0.0], [0.0, 10.058, 0.0], [0.0, 0.0, 10.122]], "fractional_positions": {"Al": "0.9599 0.9889 0.9769", "Hf": "0.9837 0.9896 0.5025; 0.0193 0.7620 0.2489; 0.9853 0.4948 0.5006; 0.0146 0.2579 0.7487; 0.7344 0.7590 0.4995; 0.7340 0.2587 0.4999; 0.5150 0.7578 0.7499; 0.5184 0.7578 0.2511; 0.4863 0.4920 0.0012; 0.4836 0.4918 0.4994; 0.5158 0.2601 0.7491; 0.2684 0.9882 0.2533; 0.2343 0.7600 0.0041; 0.2325 0.7591 0.5041; 0.2426 0.2569 0.9942", "Zr": "0.0138 0.7630 0.7574; 0.9862 0.4889 0.0012; 0.0145 0.2582 0.2577; 0.7628 0.9940 0.7479; 0.7728 0.9911 0.2447; 0.7377 0.7573 0.0001; 0.7654 0.4916 0.7497; 0.7675 0.4919 0.2518; 0.7364 0.2564 0.0001; 0.4860 0.9905 0.0007; 0.4846 0.9892 0.5016; 0.5172 0.2578 0.2509; 0.2625 0.9914 0.7556; 0.2643 0.4951 0.7498; 0.2648 0.4921 0.2487; 0.2351 0.2569 0.5007", "O": "0.8622 0.8625 0.8742; 0.8822 0.8542 0.6237; 0.8681 0.8532 0.3722; 0.8990 0.8621 0.1165; 0.9321 0.5924 0.8246; 0.8174 0.5899 0.5682; 0.9361 0.5895 0.3204; 0.8187 0.5892 0.0720; 0.8667 0.3547 0.8734; 0.8842 0.3557 0.6238; 0.8679 0.3542 0.3764; 0.8877 0.3508 0.1249; 0.9339 0.0905 0.8203; 0.8163 0.0899 0.5678; 0.9370 0.0881 0.3224; 0.8227 0.0860 0.0600; 0.6129 0.8934 0.8738; 0.6326 0.8924 0.6245; 0.6179 0.8933 0.3747; 0.6401 0.8906 0.1248; 0.6837 0.6611 0.8190; 0.5675 0.6591 0.5701; 0.6849 0.6592 0.3214; 0.5687 0.6581 0.0717; 0.6152 0.3946 0.8748; 0.6334 0.3938 0.6244; 0.6170 0.3935 0.3766; 0.6363 0.3939 0.1247; 0.6817 0.1618 0.8178; 0.5671 0.1597 0.5700; 0.6889 0.1605 0.3175; 0.5692 0.1574 0.0713; 0.3631 0.8557 0.8769; 0.3820 0.8538 0.6276; 0.3673 0.8518 0.3768; 0.3920 0.8561 0.1261; 0.4340 0.5906 0.8215; 0.3184 0.5906 0.5706; 0.4353 0.5883 0.3188; 0.3179 0.5885 0.0698; 0.3669 0.3564 0.8743; 0.3846 0.3559 0.6247; 0.3656 0.3563 0.3742; 0.3876 0.3541 0.1221; 0.4316 0.0932 0.8219; 0.3156 0.0880 0.5714; 0.4360 0.0888 0.3211; 0.3131 0.0889 0.0714; 0.1036 0.8987 0.8938; 0.1314 0.8951 0.6325; 0.1174 0.8944 0.3828; 0.1513 0.8766 0.1415; 0.1825 0.6641 0.8227; 0.0682 0.6594 0.5755; 0.1841 0.6565 0.3283; 0.0725 0.6492 0.0779; 0.1165 0.3930 0.8748; 0.1336 0.3940 0.6245; 0.1150 0.3938 0.3753; 0.1364 0.3730 0.1233; 0.1830 0.1626 0.8196; 0.0655 0.1590 0.5698; 0.1834 0.1580 0.3176", "F": "0.0604 0.1293 0.0607"}}, "notes_on_the_results": {"doubts": ["In r²SCAN and HSE06 the tetragonal cell has distorted with the cell's own period, and only 45 to 55% of the Hf and Zr that could have eight bonds keep them. That can halve its permittivity. The other methods are in a less distorted form.", "The methods disagree widely on the tetragonal phase's mean static permittivity: from 29.3 to 59.1."]}, "run_times": ["one phase's search with PET-MAD, and its r²SCAN+rVV10 relaxations in our DFT code, 6 runs (96 atoms): 519 to 2,381 s each on 8 vCPUs (AMD EPYC, Intel Xeon).", "r²SCAN+rVV10 relaxations and responses to fields and strains, for 3 phases, in our DFT code (96 atoms): 3,129 s on 16 vCPUs (AMD EPYC).", "the phases relaxed again in r²SCAN, in our DFT code, with steps from PET-MAD (96 atoms): 346 s on 8 vCPUs (AMD EPYC 9755).", "r²SCAN relaxations and responses to fields and strains, for 3 phases, in our DFT code (96 atoms): 2,434 s on 16 vCPUs (Intel Xeon 6975P-C).", "the phases relaxed again in PBEsol, in our DFT code, with steps from PET-MAD (96 atoms): 277 s on 8 vCPUs (Intel Xeon).", "PBEsol relaxations and responses to fields and strains, for 3 phases, in our DFT code (96 atoms): 2,549 s on 16 vCPUs (AMD EPYC 9755).", "the phases relaxed again in LDA, in our DFT code, with steps from PET-MAD (96 atoms): 164 s on 8 vCPUs (AMD EPYC).", "LDA relaxations and responses to fields and strains, for 3 phases, in our DFT code (96 atoms): 1,376 s on 16 vCPUs (AMD EPYC).", "HSE06 relaxations and responses to fields and strains, for 3 phases, in our DFT code (96 atoms): 14,867 s on 16 vCPUs (AMD EPYC)."]}